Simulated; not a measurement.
{"formula": "ZnAl2Te4", "space_group": "I-4", "property": "point defect", "of": {"defect": "Si on Al's site", "site": ["Al", "2c", 0, 0.5, 0.25]}, "method": {"name": "HSE06 supercell at one k-point, with the atoms held where r²SCAN+rVV10 left them after a search in PBEsol, and corrected for its size", "program": "VASP 6.6.1, with our DFT code for the band gap and the permittivities, and pydefect 0.10.1 for the correction", "known_error": "Twenty donors' levels were 0.13 eV from measured ones on average, but the eight deeper than 0.1 eV were 0.3 off and the worst 1.2."}, "notes": ["Only the nearest neighbours are listed, so longer bonds may be left out.", "The remaining notes are on the crystal's structure and ground state.", "The gap in r²SCAN+rVV10 is typically 20 to 30% too narrow, by our tests.", "With spin–orbit coupling a gap in r²SCAN+rVV10 is usually too narrow, so it needn't be nearer the real one than the gap without."], "caution": "Some of these results are doubtful; see the notes after them.", "values": {"host_band_gap_eV": 2.44, "stable_charges": [1, 0, -1], "transition_levels": [{"charges": "+1/0", "above_valence_band_eV": 1.74, "below_conduction_band_eV": 0.7}, {"charges": "0/-1", "above_valence_band_eV": 1.85, "below_conduction_band_eV": 0.6}]}, "structure": {"cell": {"a": 6, "c": 11.829}, "sites": [["Zn", "2a", 0, 0, 0], ["Al", "2b", 0, 0, 0.5], ["Al", "2c", 0, 0.5, 0.25], ["Te", "8g", 0.2349, 0.2617, 0.6328]], "relaxed_in": "r²SCAN+rVV10", "starting_structure": "a calculated one from the Materials Project"}, "ground_state": {"method": "r²SCAN+rVV10", "program": "our DFT code", "energy_above_hull_meV_per_atom": 0, "magnetic_order": "none"}, "notes_on_the_results": {"notes": ["Charges from +1 to −1 were calculated, in a supercell of 56 atoms whose images lie 12.0 Å apart. There, at one mean-value k-point, away from Γ, VASP relaxed ten defect structures with PBEsol, and then, with r²SCAN+rVV10, the best at each charge that the defect held. A relaxation stops, often at its first step in the second functional, once it is predicted to gain under 4 meV more in the first or 8 meV in the second, and that gain is counted. One that runs out of steps may have up to 50 meV left. The size correction (after Kumagai and Oba) uses a static permittivity of 9.6 to 9.8 by axis. Of two sites it is on the one that is lowest at a charge of +1, by 0.02 eV in PBEsol. Its other charges were started only there, and on another site its levels may differ.", "VASP then ran HSE06 on four of the defect's structures and on the perfect cell, with the atoms held. Those are the states that were stable in r²SCAN or might become so, and the hybrid hasn't tested any other charge. The valence-band top is the perfect cell's highest level, moved by r²SCAN's step from its k-point to the true top, and the gap of 2.4 eV is HSE06's by our DFT code. These values leave out spin–orbit coupling, which narrows the ground state's gap by 0.27 eV.", "As the Fermi level rises through the gap, the defect's charge goes from +1 to 0, then −1. (+1/0) lies 1.74 eV above the valence-band top and 0.70 eV below the conduction-band bottom. (0/−1) lies 1.85 eV above the valence-band top and 0.60 eV below the conduction-band bottom.", "Counting from the valence-band top, the study from r²SCAN+rVV10's energies, in the same gap, has (+1/0) at 1.56 eV; (0/−1) unsettled at 1.95 eV. That study's energy at a charge of 0 isn't plain r²SCAN's, whose self-interaction tends to spread a carrier. The trapped electron's energy is taken from its orbital, as calculated in the same structure without that carrier. Not all of that study's levels are settled.", "At a charge of +1, it has 4 Te at 2.55 Å, where Al had 4 Te at 2.63 Å. At a charge of 0, with one unpaired electron and 78% of the atoms' spin on one Si and three Te, it has 4 Te at 2.64 to 2.68 Å, where Al had 4 Te at 2.63 Å. At a charge of −1, it has 4 Te at 2.73 to 2.85 Å, where Al had 4 Te at 2.63 Å, and lies 0.3 Å off the site.", "With self-interaction taken out, the study in r²SCAN traps an electron 0.89 eV from the conduction-band bottom, at a charge of 0. Methods can differ by half an eV or more on such a carrier, even on one structure.", "The charge 0 is stable by only 0.06 eV, which is within this method's error, so it may not be stable at all. HSE06 often makes so wide a gap too narrow, by a few tenths of an eV or, in the widest, by over 2 eV, so levels may lie further from one edge or both than is given, and one just inside the true gap may be missed."]}, "run_times": {"this_property": ["Our DFT code, r²SCAN single point, 2 runs (7 atoms): 8 s (4×4×4 k-mesh) and 13 s (200 k-points) on 4 vCPUs (AMD EPYC).", "Our DFT code, r²SCAN single point with band energies, 3 runs (7 atoms): from 8 s (5×5×5 k-mesh, bands at 4 k-points) to 15 s (4×4×4 k-mesh, bands at 62 k-points) on 4 vCPUs (AMD EPYC), summing to 37 s.", "Our DFT code, HSE06 single point with band energies (7 atoms, 4×4×4 k-mesh, bands at 2 k-points): 48 s on 16 vCPUs (AMD EPYC).", "Our DFT code, r²SCAN DFPT Γ-point phonons, permittivity and Born charges with their ground state (7 atoms, 75 k-points, 7×7×7 k-mesh for the density and further k-points of its own for the field's response): 44 s on 16 vCPUs (AMD EPYC).", "pydefect, finite-size charge corrections, 16 runs: 2 to 3 s each on 4 vCPUs, summing to 42 s.", "Its runs, timed or not, include those on the perfect crystal, and the semilocal search for the defect's structures."]}}